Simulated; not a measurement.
{"formula": "Ni6SnGe", "space_group": "P4/mmm", "property": "band gap", "method": {"name": "HSE06, without phonons or spin–orbit coupling", "program": "dft", "known_error": "In our tests HSE06 closed several narrow gaps, of up to 0.3 eV, and an optical one of 0.75 eV. A zero can also be false where the real crystal has a lower symmetry."}, "caution": "Some of these results are doubtful; see the notes after them.", "values": {"band_gap_eV": 0.0, "sizes_of_the_largest_moments_within_atomic_spheres_μB": {"Ni": 0.84}}, "structure": {"cell": {"a": 3.621, "c": 7.19}, "sites": [["Ni", "1a", 0, 0, 0], ["Ni", "1b", 0, 0, 0.5], ["Ni", "4i", 0, 0.5, 0.2636], ["Sn", "1c", 0.5, 0.5, 0], ["Ge", "1d", 0.5, 0.5, 0.5]], "relaxed_in": "r²SCAN", "starting_structure": "a calculated one from the Alexandria database"}, "ground_state": {"method": "r²SCAN", "program": "dft", "energy_above_hull_meV_per_atom": 9, "band_gap_eV": 0.0, "band_gap_with_spin_orbit_eV": 0.0, "magnetic_order": "ferromagnetic", "kind_of_order_is_decided_in_this_method": false}, "notes_on_the_results": {"notes": ["Neither spin has a gap at the Fermi level in HSE06.", "HSE06's run for the gap ends with other moments than the ground state's: the net moment per formula unit goes from 0.27 to 3.83 μB and the moment on one Ni goes from 0.10 to 0.84 μB.", "The remaining notes are on the crystal's structure and ground state.", "The magnetic order is undecided, since the lowest states are too close to rank with confidence. DFT often gives a metal weak moments that the real one lacks, so this one's may not be real."]}, "run_times": {"this_property": ["HSE06 single point with band energies (8 atoms, 144 k-points, bands at 2 k-points, spin-polarised): 52 s on 16 vCPUs (AMD EPYC)."]}}